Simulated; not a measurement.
{"formula": "Al2Se3", "space_group": "Cc", "property": "shifts of the vibrations at Γ with pressure", "method": {"name": "harmonic modes at Γ, from force constants by perturbation theory in r²SCAN, in cells with 2% less and more volume, with the shape and atoms relaxed", "program": "The DFT code, with our own scripts for the modes and their slopes", "known_error": "In our tests on 14 insulators without moments, half of 62 measured slopes, all under 10 cm⁻¹ per GPa, were met within 0.4, and nine in ten within 1.1."}, "notes": ["A Grüneisen parameter is −d ln ν/d ln V, and a slope is that times the frequency over the bulk modulus, both at zero pressure and 0 K.", "In our tests, two codes' Grüneisen parameters differed by up to 0.15 for lines above 170 cm⁻¹, and mostly by up to 0.4 for those from 90 to 150, and none under 90 was compared. For a line near 90 cm⁻¹ that pressure softens fast, they were −5.9 and −4.4.", "Polar modes are taken at their transverse frequencies.", "The cell's angles change too, so the axes' changes needn't add up to the volume's.", "The remaining notes are on the crystal's structure and ground state.", "The gap in r²SCAN is typically 20 to 30% too narrow, by our tests."], "values": {"highest_mode_slope_cm-1_per_GPa": 5.2, "highest_mode_gruneisen_parameter": 0.39, "least_gruneisen_parameter_of_modes_from_50_cm-1": 0.0, "modes": [{"frequency_cm-1": 56, "symmetry": "A′", "allowed_in": "Raman and infrared", "gruneisen_parameter": 0.5, "slope_cm-1_per_GPa": 0.9, "kinetic_energy_and_motion": "Se 92%"}, {"frequency_cm-1": 69, "symmetry": "A″", "allowed_in": "Raman and infrared", "gruneisen_parameter": 0.7, "slope_cm-1_per_GPa": 1.5, "kinetic_energy_and_motion": "Se 89%"}, {"frequency_cm-1": 75, "symmetry": "A′", "allowed_in": "Raman and infrared", "gruneisen_parameter": 0.0, "slope_cm-1_per_GPa": 0.0, "kinetic_energy_and_motion": "Se 80%, Al 20%"}, {"frequency_cm-1": 79, "symmetry": "A″", "allowed_in": "Raman and infrared", "gruneisen_parameter": 0.6, "slope_cm-1_per_GPa": 1.4, "kinetic_energy_and_motion": "Se 88%"}, {"frequency_cm-1": 96, "symmetry": "A″", "allowed_in": "Raman and infrared", "gruneisen_parameter": 0.8, "slope_cm-1_per_GPa": 2.5, "kinetic_energy_and_motion": "Se 86%"}, {"frequency_cm-1": 101, "symmetry": "A′", "allowed_in": "Raman and infrared", "gruneisen_parameter": 0.6, "slope_cm-1_per_GPa": 1.8, "kinetic_energy_and_motion": "Se 88%"}, {"frequency_cm-1": 113, "symmetry": "A″", "allowed_in": "Raman and infrared", "gruneisen_parameter": 0.7, "slope_cm-1_per_GPa": 2.5, "kinetic_energy_and_motion": "Se 86%"}, {"frequency_cm-1": 118, "symmetry": "A′", "allowed_in": "Raman and infrared", "gruneisen_parameter": 0.6, "slope_cm-1_per_GPa": 2.2, "kinetic_energy_and_motion": "Se 86%"}, {"frequency_cm-1": 128, "symmetry": "A′", "allowed_in": "Raman and infrared", "gruneisen_parameter": 0.1, "slope_cm-1_per_GPa": 0.5, "kinetic_energy_and_motion": "Se 78%, Al 22%"}, {"frequency_cm-1": 132, "symmetry": "A″", "allowed_in": "Raman and infrared", "gruneisen_parameter": 0.4, "slope_cm-1_per_GPa": 1.7, "kinetic_energy_and_motion": "Se 85%, Al 15%"}, {"frequency_cm-1": 145, "symmetry": "A″", "allowed_in": "Raman and infrared", "gruneisen_parameter": 0.3, "slope_cm-1_per_GPa": 1.4, "kinetic_energy_and_motion": "Se 83%, Al 17%"}, {"frequency_cm-1": 154, "symmetry": "A′", "allowed_in": "Raman and infrared", "gruneisen_parameter": 1.0, "slope_cm-1_per_GPa": 5.0, "kinetic_energy_and_motion": "Se 92%"}, {"frequency_cm-1": 202, "symmetry": "A″", "allowed_in": "Raman and infrared", "gruneisen_parameter": 0.57, "slope_cm-1_per_GPa": 3.6, "kinetic_energy_and_motion": "Se 99%"}, {"frequency_cm-1": 210, "symmetry": "A″", "allowed_in": "Raman and infrared", "gruneisen_parameter": 0.32, "slope_cm-1_per_GPa": 2.1, "kinetic_energy_and_motion": "Se 99%"}, {"frequency_cm-1": 213, "symmetry": "A′", "allowed_in": "Raman and infrared", "gruneisen_parameter": 0.31, "slope_cm-1_per_GPa": 2.1, "kinetic_energy_and_motion": "Se 98%"}, {"frequency_cm-1": 290, "symmetry": "A′", "allowed_in": "Raman and infrared", "gruneisen_parameter": 0.64, "slope_cm-1_per_GPa": 5.8, "kinetic_energy_and_motion": "Al 72%, Se 28%; stretches Al–Se"}, {"frequency_cm-1": 294, "symmetry": "A″", "allowed_in": "Raman and infrared", "gruneisen_parameter": 0.7, "slope_cm-1_per_GPa": 6.4, "kinetic_energy_and_motion": "Al 73%, Se 27%; stretches Al–Se"}, {"frequency_cm-1": 297, "symmetry": "A′", "allowed_in": "Raman and infrared", "gruneisen_parameter": 0.62, "slope_cm-1_per_GPa": 5.8, "kinetic_energy_and_motion": "Al 74%, Se 26%; stretches Al–Se"}, {"frequency_cm-1": 306, "symmetry": "A″", "allowed_in": "Raman and infrared", "gruneisen_parameter": 0.97, "slope_cm-1_per_GPa": 9.2, "kinetic_energy_and_motion": "Al 74%, Se 26%; stretches Al–Se"}, {"frequency_cm-1": 321, "symmetry": "A′", "allowed_in": "Raman and infrared", "gruneisen_parameter": 0.79, "slope_cm-1_per_GPa": 7.9, "kinetic_energy_and_motion": "Al 75%, Se 25%; stretches Al–Se"}, {"frequency_cm-1": 344, "symmetry": "A′", "allowed_in": "Raman and infrared", "gruneisen_parameter": 0.7, "slope_cm-1_per_GPa": 7.5, "kinetic_energy_and_motion": "Al 87%; stretches Al–Se"}, {"frequency_cm-1": 347, "symmetry": "A″", "allowed_in": "Raman and infrared", "gruneisen_parameter": 0.6, "slope_cm-1_per_GPa": 6.5, "kinetic_energy_and_motion": "Al 89%; stretches Al–Se"}, {"frequency_cm-1": 361, "symmetry": "A″", "allowed_in": "Raman and infrared", "gruneisen_parameter": 0.42, "slope_cm-1_per_GPa": 4.7, "kinetic_energy_and_motion": "Al 95%; stretches Al–Se"}, {"frequency_cm-1": 389, "symmetry": "A″", "allowed_in": "Raman and infrared", "gruneisen_parameter": 0.43, "slope_cm-1_per_GPa": 5.2, "kinetic_energy_and_motion": "Al 79%, Se 21%; stretches Al–Se"}, {"frequency_cm-1": 399, "symmetry": "A′", "allowed_in": "Raman and infrared", "gruneisen_parameter": 0.43, "slope_cm-1_per_GPa": 5.3, "kinetic_energy_and_motion": "Al 81%, Se 19%; stretches Al–Se"}, {"frequency_cm-1": 411, "symmetry": "A″", "allowed_in": "Raman and infrared", "gruneisen_parameter": 0.42, "slope_cm-1_per_GPa": 5.3, "kinetic_energy_and_motion": "Al 86%; stretches Al–Se"}, {"frequency_cm-1": 425, "symmetry": "A′", "allowed_in": "Raman and infrared", "gruneisen_parameter": 0.39, "slope_cm-1_per_GPa": 5.2, "kinetic_energy_and_motion": "Al 87%; stretches Al–Se"}], "bulk_modulus_GPa": 32, "percent_change_of_axes_for_1_percent_of_volume": {"a": 0.43, "b": 0.36, "c": 0.21}}, "structure": {"cell": {"a": 11.824, "b": 6.78, "c": 7.392, "beta": 121.09}, "sites": [["Al", "4a", 0, 0.0657, 0], ["Al", "4a", 0.1589, 0.4035, 0.4879], ["Se", "4a", 0.0292, 0.4139, 0.1035], ["Se", "4a", 0.2021, 0.0889, 0.6288], ["Se", "4a", 0.3628, 0.4112, 0.1152]], "relaxed_in": "r²SCAN", "starting_structure": "a measured one from the Crystallography Open Database"}, "ground_state": {"method": "r²SCAN", "program": "dft", "energy_above_hull_meV_per_atom": 0, "magnetic_order": "none"}, "notes_on_the_results": {"notes": ["A separate calculation of its harmonic spectrum, by frozen waves, found no imaginary mode at its own wavevectors."]}, "run_times": {"this_property": ["r²SCAN relaxation in a fixed cell, 9 runs (10 atoms, 144 k-points): from 13 s (2 steps) to 29 s (5 steps) on 16 vCPUs (AMD EPYC), summing to 3.0 min.", "r²SCAN DFPT Γ-point phonons with their ground state, 3 runs (10 atoms, 60 k-points): 22 to 24 s each on 16 vCPUs (AMD EPYC), summing to 68 s.", "Together these used 67 vCPU-minutes."]}}